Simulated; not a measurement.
{"formula": "Cs3RbAu4", "space_group": "Pmmm", "property": "effective masses", "method": {"name": "r²SCAN without spin–orbit coupling or phonons, as the bare bands' conductivity masses, averaged over each edge's carriers at 300 K", "program": "The DFT code and BoltzTraP2 26.3.1", "known_error": "In our tests against HSE06 with spin–orbit coupling, r²SCAN's mean masses were 8% off for the electrons of 12 semiconductors and 13% off for the holes of nine, which were mostly too light."}, "notes": ["A carrier's mass is the harmonic mean over directions.", "The distance to the next band is the least at one k-point, among the states within 0.1 eV of the edge.", "Spin–orbit coupling on its heavy atoms can change the masses markedly.", "Coordinates of k are in the reciprocal axes of the conventional cell.", "The remaining notes are on the crystal's structure and ground state.", "In an intermetallic compound, boride, carbide or silicide of a transition metal, the gap in r²SCAN can be too wide as well as too narrow."], "structure": {"cell": {"a": 4.231, "b": 5.992, "c": 11.965}, "sites": [["Cs", "1a", 0, 0, 0], ["Cs", "2r", 0, 0.5, 0.2518], ["Rb", "1c", 0, 0, 0.5], ["Au", "1f", 0.5, 0.5, 0], ["Au", "1h", 0.5, 0.5, 0.5], ["Au", "2s", 0.5, 0, 0.2583]], "relaxed_in": "r²SCAN", "starting_structure": "a calculated one from the Alexandria database"}, "values": {"electron_mass_mₑ": 0.29, "electron_masses_by_direction_mₑ": {"along c": 0.24, "along b": 0.25, "along a": 0.49}, "electron_density_of_states_mass_mₑ": 0.3, "effective_density_of_conduction_states_at_300_K_per_cm3": 4.1e+18, "conduction_bottom_at": "zone-boundary point k = (0, 0.5, 0)", "distance_to_the_next_conduction_band_eV": 0.31, "hole_mass_mₑ": 0.23, "hole_density_of_states_mass_mₑ": 0.22, "effective_density_of_valence_states_at_300_K_per_cm3": 2.5e+18, "valence_top_at": "zone-boundary point k = (0.5, 0, 0)", "distance_to_the_next_valence_band_eV": 0.89}, "ground_state": {"method": "r²SCAN", "program": "dft", "energy_above_hull_meV_per_atom": 14, "magnetic_order": "none"}, "run_times": {"this_property": ["r²SCAN single point with band energies (8 atoms, 36 k-points, bands at 42 k-points): 18 s on 4 vCPUs (Intel Xeon).", "r²SCAN single point with band energies, 5 runs (8 atoms, 36 k-points): from 6 s (bands at 157 k-points) to 19 s (bands at 116 k-points) on 16 vCPUs, summing to 57 s.", "BoltzTraP2, band interpolation and Boltzmann transport (8 atoms, 3 bands, 434 irreducible k-points): 11 s on 4 vCPUs (Intel Xeon).", "Together these used 17 vCPU-minutes."]}}